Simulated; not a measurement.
{"formula": "CaMn2P2", "space_group": "P-3m1", "property": "orbital make-up of the electronic states", "method": {"name": "r²SCAN, with Löwdin's projections of the states", "program": "our DFT code", "known_error": "In our tests on 61 crystals, our DFT code and VASP agreed within 0.05 eV on a centre and 1 point on a share nine times in ten, but another choice of orbitals often changes a share by 10 to 60% of itself, and typically moves a centre by 0.1 eV, or by 0.3 for an early metal's d and 0.7 for a metal's p."}, "notes": ["Our DFT code projects the states on free atoms' orbitals, made orthogonal by Löwdin's method, and our own script averages over energy, so counts and shares are approximate.", "A shell's centre is the mean energy of the middle 80% of its filled states, over all its element's atoms, and its marks are the means around their 10% and 90% points. Its count includes its share of the bonds, so a formally empty shell has one too.", "Energies are from the valence-band top, and states are counted down to −12 eV, or −17 for P 3p. A shell may have gaps between its marks, so its centre is a mean and needn't be a level. Weight in a distant band can pull a mark far out, and the centre too.", "The shares of the highest filled and the lowest empty state are means over any states that are degenerate with them. Those within 0.3 eV can differ, since a flatter band nearby can outweigh that state.", "The rest of the states lies in shells that aren't named, such as most elements' outer s, or in no orbital, as between the atoms. Most metals' empty p shells aren't projected on, so their neighbours' counts and shares take in part of that weight.", "The empty d shell of Ca is projected on for the shares, and not for the counts.", "The d shell of Ca is wide enough to take in part of the neighbours' states, so its weight in the filled states can be too high.", "The remaining notes are on the crystal's structure and ground state.", "r²SCAN can choose the wrong magnetic order, or give one to a crystal that really has none."], "caution": "The crystal's structure or ground state is in some doubt; see the notes after the results.", "values": {"filled_shells": {"Mn 3d": {"electrons_per_atom": 5.5, "centre_eV": -2.74, "lower_mark_eV": -4.2, "upper_mark_eV": -0.8}, "P 3p": {"electrons_per_atom": 4.6, "centre_eV": -2.68, "lower_mark_eV": -4.5, "upper_mark_eV": -0.6}}, "shares_within_0.3_eV_of_the_valence_band_top_percent": {"Mn 3d": 45, "P 3p": 44, "Ca 3d": 6, "the rest": 5}, "shares_within_0.3_eV_of_the_conduction_band_bottom_percent": {"Mn 3d": 54, "Ca 3d": 29, "P 3p": 3, "the rest": 14}, "shares_of_the_highest_filled_state_percent": {"Mn 3d": 54, "P 3p": 40, "Ca 3d": 1, "the rest": 6}, "shares_of_the_lowest_empty_state_percent": {"Mn 3d": 50, "Ca 3d": 31, "P 3p": 2, "the rest": 17}}, "structure": {"cell": {"a": 4.049, "c": 6.835}, "sites": [["Ca", "1a", 0, 0, 0], ["Mn", "2d", "1/3", "2/3", 0.3738], ["P", "2d", "1/3", "2/3", 0.734]], "relaxed_in": "r²SCAN", "starting_structure": "a calculated one from the Materials Project"}, "ground_state": {"method": "r²SCAN", "program": "our DFT code", "energy_above_hull_meV_per_atom": 0, "magnetic_order": "antiferromagnetic"}, "notes_on_the_results": {"notes": ["The remaining notes are on the crystal's structure and ground state.", "In its magnetic order, a distortion strains the crystal by up to 0.3% and shifts atoms by up to 0.03 Å, which is averaged out in the structure that is given.", "Without a U, the gap in r²SCAN of a compound with moments on an open d shell can be several times too narrow."]}, "run_times": {"this_property": ["Our DFT code, r²SCAN single point with density of states, 2 runs (20 atoms, 100 k-points, 8×8×8 k-mesh for the density of states, spin-polarised): 42 to 99 s each on 16 vCPUs.", "Of these, the runs added for the analysis of the shells used 11 vCPU-minutes.", "Of these, the runs added for the analysis of the band edges used 26 vCPU-minutes."]}}